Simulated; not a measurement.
{"formula": "MgHgTe2", "space_group": "C2/c", "property": "orbital make-up of the electronic states", "method": {"name": "r²SCAN+rVV10, with Löwdin's projections of the states", "program": "our DFT code", "known_error": "In our tests on 61 crystals, our DFT code and VASP agreed within 0.05 eV on a centre and 1 point on a share nine times in ten, but another choice of orbitals often changes a share by 10 to 60% of itself, and typically moves a centre by 0.1 eV, or by 0.3 for an early metal's d and 0.7 for a metal's p."}, "notes": ["Our DFT code projects the states on free atoms' orbitals, made orthogonal by Löwdin's method, and our own script averages over energy, so counts and shares are approximate.", "A shell's centre is the mean energy of the middle 80% of its filled states, over all its element's atoms, and its marks are the means around their 10% and 90% points. Its count includes its share of the bonds, so a formally empty shell has one too.", "Energies are from the valence-band top, and states are counted down to −17 eV. A shell may have gaps between its marks, so its centre is a mean and needn't be a level. Weight in a distant band can pull a mark far out, and the centre too.", "The shares of the highest filled and the lowest empty state are means over any states that are degenerate with them. Those within 0.3 eV can differ, since a flatter band nearby can outweigh that state.", "These states are calculated without spin–orbit coupling, which would split Hg 5d and Te 5p.", "The remaining notes are on the crystal's structure and ground state.", "The gap in r²SCAN+rVV10 is typically 20 to 30% too narrow, by our tests."], "caution": "Some of these results are doubtful; see the notes after them.", "structure": {"cell": {"a": 7.536, "b": 4.807, "c": 14.109, "beta": 99.34}, "sites": [["Mg", "4e", 0, 0.2328, 0.25], ["Hg", "4c", 0.25, 0.25, 0], ["Te", "8f", 0.1783, 0.1132, 0.6328]], "relaxed_in": "r²SCAN+rVV10", "starting_structure": "a calculated one from the Alexandria database"}, "values": {"filled_shells": {"Hg 5d": {"electrons_per_atom": 9.9, "centre_eV": -6.63, "lower_mark_eV": -6.9, "upper_mark_eV": -6.3}, "Te 5s": {"electrons_per_atom": 1.9, "centre_eV": -10.64, "lower_mark_eV": -11.2, "upper_mark_eV": -7.8}, "Te 5p": {"electrons_per_atom": 5.0, "centre_eV": -1.88, "lower_mark_eV": -4.3, "upper_mark_eV": -0.6}}, "shares_within_0.3_eV_of_the_valence_band_top_percent": {"Te 5p": 92, "Hg 5d": 2, "Te 5s": 1, "the rest": 6}, "shares_within_0.3_eV_of_the_conduction_band_bottom_percent": {"Te 5p": 47, "Hg 5d": 2, "Te 5s": 2, "the rest": 49}, "shares_of_the_highest_filled_state_percent": {"Te 5p": 91, "Hg 5d": 3, "Te 5s": 1, "the rest": 5}, "shares_of_the_lowest_empty_state_percent": {"Te 5p": 46, "Hg 5d": 2, "Te 5s": 2, "the rest": 50}}, "ground_state": {"method": "r²SCAN+rVV10", "program": "our DFT code", "energy_above_hull_meV_per_atom": 56, "magnetic_order": "none"}, "notes_on_the_results": {"notes": ["The rest of the states lies in shells that aren't named, such as most elements' outer s, or in no orbital, as between the atoms. At the conduction-band bottom it is so large that the named shells are a poor description. Most metals' empty p shells aren't projected on, so their neighbours' counts and shares take in part of that weight.", "The remaining notes are on the crystal's structure and ground state.", "Another structure of this formula, one from Alexandria in space group R3m, lies 45 meV per atom below the crystal."]}, "run_times": {"this_property": ["Our DFT code, r²SCAN+rVV10 single point with density of states (8 atoms, 108 k-points, 784-point k-mesh for the density of states): 21 s on 16 vCPUs (AMD EPYC)."]}}